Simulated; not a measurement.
{"formula": "VS3", "space_group": "P2_1/m", "property": "orbital make-up of the electronic states", "method": {"name": "r²SCAN+rVV10, with Löwdin's projections of the states", "program": "our DFT code", "known_error": "In our tests on 61 crystals, our DFT code and VASP agreed within 0.05 eV on a centre and 1 point on a share nine times in ten, but another choice of orbitals often changes a share by 10 to 60% of itself, and typically moves a centre by 0.1 eV, or by 0.3 for an early metal's d and 0.7 for a metal's p."}, "notes": ["Our DFT code projects the states on free atoms' orbitals, made orthogonal by Löwdin's method, and our own script averages over energy, so counts and shares are approximate.", "A shell's centre is the mean energy of the middle 80% of its filled states, over all its element's atoms, and its marks are the means around their 10% and 90% points. Its count includes its share of the bonds, so a formally empty shell has one too.", "Energies are from the valence-band top, and states are counted down to −17 eV. A shell may have gaps between its marks, so its centre is a mean and needn't be a level. Weight in a distant band can pull a mark far out, and the centre too.", "The shares of the highest filled and the lowest empty state are means over any states that are degenerate with them. Those within 0.3 eV can differ, since a flatter band nearby can outweigh that state.", "The rest of the states lies in shells that aren't named, such as most elements' outer s, or in no orbital, as between the atoms. Most metals' empty p shells aren't projected on, so their neighbours' counts and shares take in part of that weight.", "The remaining notes are on the crystal's structure and ground state.", "Without a U, the gap in r²SCAN+rVV10 of a compound with moments on an open d shell can be several times too narrow.", "r²SCAN+rVV10 can choose the wrong magnetic order, or give one to a crystal that really has none."], "caution": "The crystal's structure or ground state is in some doubt; see the notes after the results.", "structure": {"cell": {"a": 4.859, "b": 3.341, "c": 8.851, "beta": 97.57}, "sites": [["V", "2e", 0.2143, 0.25, 0.3495], ["S", "2e", 0.0349, 0.25, 0.8182], ["S", "2e", 0.6263, 0.25, 0.8242], ["S", "2e", 0.7382, 0.25, 0.4535]], "relaxed_in": "r²SCAN+rVV10", "starting_structure": "a calculated one from the Alexandria database"}, "values": {"filled_shells": {"V 3d": {"electrons_per_atom": 3.7, "centre_eV": -2.39, "lower_mark_eV": -6.6, "upper_mark_eV": -0.5}, "S 3p": {"electrons_per_atom": 4.3, "centre_eV": -4.01, "lower_mark_eV": -7.3, "upper_mark_eV": -1.5}}, "shares_within_0.3_eV_of_the_valence_band_top_percent": {"V 3d": 66, "S 3p": 32, "the rest": 2}, "shares_within_0.3_eV_of_the_conduction_band_bottom_percent": {"V 3d": 64, "S 3p": 29, "the rest": 7}, "shares_of_the_highest_filled_state_percent": {"V 3d": 63, "S 3p": 35, "the rest": 2}, "shares_of_the_lowest_empty_state_percent": {"V 3d": 64, "S 3p": 30, "the rest": 6}}, "ground_state": {"method": "r²SCAN+rVV10", "program": "our DFT code", "energy_above_hull_meV_per_atom": 23, "magnetic_order": "antiferromagnetic"}, "notes_on_the_results": {"notes": ["The remaining notes are on the crystal's structure and ground state.", "Learned potentials relaxed some other structures of this formula and put them higher, and DFT didn't calculate them, so one may still be lower."]}, "run_times": {"this_property": ["Our DFT code, r²SCAN+rVV10 single point with density of states (16 atoms, 144 k-points, 700-point k-mesh for the density of states, spin-polarised): 71 s on 16 vCPUs (AMD EPYC)."]}}